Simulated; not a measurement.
{"formula": "HgCdSe2", "space_group": "Pmn2_1", "property": "electric field gradients and quadrupole couplings", "method": {"name": "r²SCAN+rVV10", "program": "dft", "known_error": "These runs use's own PAW data, which differ from the ground state's."}, "notes": ["The gradients are for atoms at rest. Vzz is the tensor's principal value of largest size. A coupling is the size of eQVzz/h, for the isotope's tabulated quadrupole moment Q (Stone, IAEA, INDC(NDS)-0833, 2021). A site's number counts its element's sites in the structure's order.", "Spin–orbit coupling is left out, which can move the gradients at and beside Hg. In our tests it moved some heavy elements' by next to nothing, and Bi's in Bi₂Se₃ by over half.", "We haven't compared a gradient at Hg with measurement, so the known error doesn't cover it.", "The remaining notes are on the crystal's structure and ground state.", "The ground state's two gaps alone don't show whether spin–orbit coupling has inverted the bands."], "caution": "The crystal's structure or ground state is in some doubt; see the notes after the results.", "structure": {"cell": {"a": 4.334, "b": 7.478, "c": 7.086}, "sites": [["Hg", "2a", 0, 0.085, 0], ["Cd", "2a", 0, 0.4171, 0.4987], ["Se", "2a", 0, 0.0841, 0.6236], ["Se", "2a", 0, 0.4206, 0.1254]], "relaxed_in": "r²SCAN+rVV10", "starting_structure": "a calculated one from the Alexandria database"}, "values": {"sites": {"Hg": {"Vzz_1e21_V_per_m2": 0.82, "asymmetry": 0.64, "Vzz_axis": "towards a neighbouring Se", "isotope": "201Hg", "quadrupole_coupling_size_MHz": 7.7, "highest_NQR_line_MHz": 4.1}, "Cd": {"Vzz_1e21_V_per_m2": 0.41, "asymmetry": 0.57}, "Se1": {"Vzz_1e21_V_per_m2": -5.9, "asymmetry": 0.06}, "Se2": {"Vzz_1e21_V_per_m2": 5.17, "asymmetry": 0.1}}}, "ground_state": {"method": "r²SCAN+rVV10", "program": "dft", "energy_above_hull_meV_per_atom": 18, "magnetic_order": "none"}, "notes_on_the_results": {"notes": ["The remaining notes are on the crystal's structure and ground state.", "In r²SCAN+rVV10, a gap as narrow as this crystal's is often half the real one, or less."]}, "run_times": {"this_property": ["r²SCAN+rVV10 single point with electric field gradients (8 atoms, 168 k-points): 46 s on 4 vCPUs (Intel Xeon)."]}}